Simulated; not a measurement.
{"formula": "Li4CePu3S8", "space_group": "R-3m", "property": "Bader charges", "method": {"name": "r²SCAN, with Bader's analysis of the density", "program": "our DFT code", "known_error": "In our tests on over 100 crystals, our DFT code's and VASP's mean charges of an element differed by 0.01 e in the median, and by about 0.3 e at most, in perchlorates, where our DFT code's match a calculation with all the electrons."}, "notes": ["A Bader charge is not an oxidation state: in a salt it's usually smaller, and in an alloy it also counts how the atoms share the space.", "Our own script averages the atoms' charges, and gives any maximum of the density on a bond between two like atoms of a non-metal or metalloid to those atoms.", "The values leave out spin–orbit coupling.", "The remaining notes are on the crystal's structure and ground state.", "r²SCAN leaves the 4f electron of trivalent Ce at the Fermi level, which can make an insulator a metal. A partly filled 4f shell has several states in r²SCAN, and a calculation can end in one that is up to 0.1 eV per atom above the lowest.", "A partly filled 5f shell has several states in r²SCAN, and a calculation can end in one that is up to 0.1 eV per atom above the lowest, with another gap and another ranking of the magnetic orders.", "r²SCAN puts the filled 5f levels of plutonium too high and the empty ones too low, so the real gap may be much wider than r²SCAN's.", "r²SCAN can choose the wrong magnetic order, or give one to a crystal that really has none."], "caution": "The crystal's structure or ground state is in some doubt; see the notes after the results.", "structure": {"cell": {"a": 8.08, "c": 18.485}, "sites": [["Li", "3a", 0, 0, 0], ["Li", "9e", 0.5, 0, 0], ["Ce", "3b", 0, 0, 0.5], ["Pu", "9d", 0.5, 0, 0.5], ["S", "6c", 0, 0, 0.2498], ["S", "18h", 0.1652, 0.8348, 0.082]], "relaxed_in": "r²SCAN", "starting_structure": "a calculated one from the Alexandria database"}, "values": {"mean_charges_e": {"Li": 0.91, "Ce": 1.85, "Pu": 1.8, "S": -1.36}, "mean_basin_volumes_Å3": {"Li": 4.1, "Ce": 19.6, "Pu": 20.2, "S": 31.5}}, "ground_state": {"method": "r²SCAN", "program": "our DFT code", "energy_above_hull_meV_per_atom": 16, "magnetic_order": "antiferromagnetic"}, "notes_on_the_results": {"notes": ["The remaining notes are on the crystal's structure and ground state.", "The ground state's moments on plutonium are the spins alone, without the orbital moments that spin–orbit coupling brings. The real moments on plutonium, and their order, may be quite different, or they may vanish."]}, "run_times": {"this_property": ["Our DFT code, r²SCAN single point with Bader charges (32 atoms, 64 k-points, spin-polarised): 3.2 min on 16 vCPUs (Intel Xeon)."]}}